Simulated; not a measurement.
{"formula": "FeNiRhGa", "space_group": "F-43m", "property": "plasma frequency and Fermi velocity", "method": {"name": "r²SCAN", "program": "The DFT code and BoltzTraP2 26.3.1", "known_error": "In our tests on 28 metals, its plasma frequencies missed the measured ones by 13% in the median and were mostly too high, most of all in the magnets Fe and FeSn, at 1.7 and 2.6 times the measured."}, "notes": ["BoltzTraP2 interpolated the bands from 145 irreducible k-points. The sums over the Fermi surface are at 300 K, without spin–orbit coupling. The plasma frequency is Drude's, unscreened. All electrons are taken to have one mean free path λ, which isn't calculated. Correlations that make electrons heavier are left out.", "These are the figures of the magnetic order that is given, and can change much with that order.", "The remaining notes are on the crystal's structure and ground state.", "r²SCAN puts the magnetic metals Cr, Fe and Co too low in energy beside many of their compounds, so one that has been made can seem unstable, most of all where that element is among its competing phases.", "r²SCAN can give a metal moments that are too large, or that the real one lacks, and can choose the wrong order."], "structure": {"cell": {"a": 5.871}, "sites": [["Fe", "4a", 0, 0, 0], ["Ni", "4c", 0.25, 0.25, 0.25], ["Rh", "4d", 0.75, 0.75, 0.75], ["Ga", "4b", 0.5, 0.5, 0.5]], "relaxed_in": "r²SCAN", "starting_structure": "a calculated one from the Open Quantum Materials Database"}, "values": {"plasma_frequency_eV": 5.67, "rms_fermi_velocity_1e5_m_per_s": 4.0, "resistivity_times_mean_free_path_1e-16_ohm_m2": 8.78, "spin_polarisation_of_current_percent": 76}, "ground_state": {"method": "r²SCAN", "program": "dft", "energy_above_hull_meV_per_atom": 70, "magnetic_order": "ferromagnetic"}, "notes_on_the_results": {"notes": ["The mean plasma frequency is 5.32 eV for the majority spin and 1.98 eV for the minority spin, which add in squares. In these sums the two spins have 0.20 and 0.78 states per eV and atom, with root-mean-square velocities of 8.34 and 1.56 × 10⁵ m/s. With one relaxation time, the current's spin polarisation is 76%, in favour of the majority spin."]}, "run_times": {"this_property": ["r²SCAN single point with band energies, 3 runs (4 atoms, 16×16×16 k-mesh, spin-polarised): from 27 s (bands at 145 k-points) to 47 s (bands at 320 k-points) on 4 vCPUs (Intel Xeon), summing to 1.8 min.", "BoltzTraP2, band interpolation and Boltzmann transport, 2 runs (4 atoms, 10 bands): 22 s (145 irreducible k-points) and 23 s (56 irreducible k-points) on 4 vCPUs (Intel Xeon).", "Together these used 10 vCPU-minutes."]}}